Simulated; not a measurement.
{"formula": "Ni8GaAs2", "space_group": "Immm", "property": "orbital make-up of the electronic states", "method": {"name": "r²SCAN, with Löwdin's projections of the states", "program": "our DFT code", "known_error": "In our tests on 61 crystals, our DFT code and VASP agreed within 0.05 eV on a centre and 1 point on a share nine times in ten, but another choice of orbitals often changes a share by 10 to 60% of itself, and typically moves a centre by 0.1 eV, or by 0.3 for an early metal's d and 0.7 for a metal's p."}, "notes": ["Our DFT code projects the states on free atoms' orbitals, made orthogonal by Löwdin's method, and our own script averages over energy, so counts and shares are approximate.", "A shell's centre is the mean energy of the middle 80% of its filled states, over all its element's atoms, and its marks are the means around their 10% and 90% points. Its count includes its share of the bonds, so a formally empty shell has one too.", "Energies are from the Fermi level, and states are counted down to −12 eV, or −17 for Ga 4s, Ga 4p, As 4s and As 4p. A shell may have gaps between its marks, so its centre is a mean and needn't be a level. Weight in a distant band can pull a mark far out, and the centre too.", "Densities of states are of both spins, and are converged to about 5%, except beside narrow peaks and in dips. Those at the Fermi level are averaged over about 0.1 eV, so beside a steep edge they take in its tail.", "The rest of the states lies in shells that aren't named, such as most elements' outer s, or in no orbital, as between the atoms. Most metals' empty p shells aren't projected on, so their neighbours' counts and shares take in part of that weight."], "values": {"filled_shells": {"Ni 3d": {"electrons_per_atom": 8.9, "centre_eV": -2.05, "lower_mark_eV": -4.0, "upper_mark_eV": -0.7}, "Ga 4s": {"electrons_per_atom": 1.3, "centre_eV": -7.96, "lower_mark_eV": -9.5, "upper_mark_eV": -4.2}, "Ga 4p": {"electrons_per_atom": 2.6, "centre_eV": -4.23, "lower_mark_eV": -7.3, "upper_mark_eV": -2.0}, "As 4s": {"electrons_per_atom": 1.6, "centre_eV": -12.95, "lower_mark_eV": -13.9, "upper_mark_eV": -7.4}, "As 4p": {"electrons_per_atom": 3.8, "centre_eV": -5.63, "lower_mark_eV": -7.5, "upper_mark_eV": -2.3}}, "states_at_the_fermi_level_per_eV_per_atom": 0.48, "mean_states_per_eV_per_atom_in_ranges_from_the_fermi_level": {"−1.5 to 0 eV": 1.67, "−0.3 to 0 eV": 0.49, "0 to 0.3 eV": 0.56, "0 to 1.5 eV": 0.44}, "shares_at_the_fermi_level_percent": {"Ni 3d": 77, "As 4p": 10, "Ga 4p": 4, "As 4s": 2, "the rest": 7}, "states_at_the_fermi_level_per_eV_per_atom_of_its_element": {"Ni 3d": 0.51, "Ga 4s": 0.025, "Ga 4p": 0.22, "As 4s": 0.041, "As 4p": 0.27}}, "structure": {"cell": {"a": 3.615, "b": 6.503, "c": 10.886}, "sites": [["Ni", "4g", 0, 0.2884, 0], ["Ni", "4i", 0, 0, 0.1512], ["Ni", "8l", 0, 0.2331, 0.3343], ["Ga", "2b", 0, 0.5, 0.5], ["As", "4j", 0.5, 0, 0.3242]], "relaxed_in": "r²SCAN", "starting_structure": "a calculated one from the Alexandria database"}, "ground_state": {"method": "r²SCAN", "program": "our DFT code", "energy_above_hull_meV_per_atom": 36, "magnetic_order": "none"}, "notes_on_the_results": {"notes": ["Within 1.5 eV of the Fermi level the density of states, per eV and atom and averaged over about 0.1 eV, is highest (3.29) at −1.10 eV. It stays above half of that from −2.23 to −0.93 eV, which reaches beyond those 1.5 eV. Within 1.5 eV of the Fermi level it is lowest (0.30) at +1.25 eV."]}, "run_times": {"this_property": ["Our DFT code, r²SCAN single point with density of states (11 atoms, 10×10×10 k-mesh, 19×19×19 k-mesh for the density of states): 65 s on 16 vCPUs (AMD EPYC)."]}}